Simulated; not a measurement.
{"series": "Ions by the loss of thf from MH3(thf), in the gas", "what_changes": "the central atom, M", "about": "These values are gathered from the members' own records, and the series may have further members that aren't given here. A pair of members is compared in the methods that have both. The methods disagree on it if two put it in opposite orders, each by more than any stated margin, and it's otherwise too close to tell if one is within that margin. Signs are counted likewise. A percentage is null where the mean size is within the margin. Agreement between methods doesn't show that they're right.", "quantities": [{"quantity": "the threshold at 0 K of dissociative ionisation, in eV", "methods_and_checks": ["A threshold is the least energy that an electron has to bring for the parts at rest, with no barrier or resonance calculated, and a negative one means that the step gives out energy. Single points in PySCF, in a triple-zeta basis with diffuse functions (quadruple zeta for CCSD(T)), on ωB97X-D3(BJ) structures, with a shared spin–orbit shift and, unless the value is vertical, zero-point energy. A member may never have been made. Each ion has the lowest form that any start reached. Other isomers weren't searched for, and may lie lower. The check that follows covers only the members that are marked as within it. On 16 measured thresholds of dissociative ionisation (of halomethanes, three hydrides and three carbonyls), ωB97M-V is off by a mean of 0.25 eV (2.1%), which passes the limit of 3% that was set beforehand, as do its trends."], "members": [{"member": "e⁻ + BH3(thf) → BH3⁺ + THF + 2 e⁻", "ωB97M-V": 12.73, "PBE0-D3(BJ)": 12.65, "r²SCAN-D4": 12.61, "B2GP-PLYP-D3(BJ)": 12.67, "CCSD(T)": 12.85}, {"member": "e⁻ + AlH3(thf) → AlH3⁺ + THF + 2 e⁻", "ωB97M-V": 11.43, "PBE0-D3(BJ)": 11.26, "r²SCAN-D4": 11.26, "B2GP-PLYP-D3(BJ)": 11.39, "CCSD(T)": 11.55}, {"member": "e⁻ + GaH3(thf) → GaH3⁺ (as loosely held pieces) + THF + 2 e⁻", "note": "GaH3⁺ has 1 stretched or broken Ga–H bond (2.17 Å). Without the long bond, its pieces are GaH2 (Hirshfeld charge +0.82) and H (Hirshfeld charge +0.18). So this value isn't comparable with an intact ion's.", "ωB97M-V": 10.95, "PBE0-D3(BJ)": 10.77, "r²SCAN-D4": 10.9, "B2GP-PLYP-D3(BJ)": 10.89, "CCSD(T)": 11.06}], "agreement": {"margin": 0.05, "all methods": {"on_each_member's_sign": {"agree": 3, "disagree": 0}, "on_each_pair's_order": {"agree": 3, "disagree": 0}}, "PBE0-D3(BJ) against ωB97M-V": {"on_each_member's_sign": {"agree": 3, "disagree": 0}, "on_each_pair's_order": {"agree": 3, "disagree": 0}, "mean_difference": -0.143, "mean_absolute_difference_as_percent_of_the_mean_size": 1.2, "mean_absolute_difference_in_changes_between_members_as_percent_of_their_mean_size": 5.6}, "r²SCAN-D4 against ωB97M-V": {"on_each_member's_sign": {"agree": 3, "disagree": 0}, "on_each_pair's_order": {"agree": 3, "disagree": 0}, "mean_difference": -0.113, "mean_absolute_difference_as_percent_of_the_mean_size": 1.0, "mean_absolute_difference_in_changes_between_members_as_percent_of_their_mean_size": 6.7}, "B2GP-PLYP-D3(BJ) against ωB97M-V": {"on_each_member's_sign": {"agree": 3, "disagree": 0}, "on_each_pair's_order": {"agree": 3, "disagree": 0}, "mean_difference": -0.0533, "mean_absolute_difference_as_percent_of_the_mean_size": 0.5, "mean_absolute_difference_in_changes_between_members_as_percent_of_their_mean_size": 1.1}, "CCSD(T) against ωB97M-V": {"on_each_member's_sign": {"agree": 3, "disagree": 0}, "on_each_pair's_order": {"agree": 3, "disagree": 0}, "mean_difference": 0.117, "mean_absolute_difference_as_percent_of_the_mean_size": 1.0, "mean_absolute_difference_in_changes_between_members_as_percent_of_their_mean_size": 0.6}}}, {"quantity": "the threshold at 0 K of dissociative attachment, with the electron on what remains, in eV", "methods_and_checks": ["A threshold is the least energy that an electron has to bring for the parts at rest, with no barrier or resonance calculated, and a negative one means that the step gives out energy. Single points in PySCF, in a triple-zeta basis with diffuse functions (quadruple zeta for CCSD(T)), on ωB97X-D3(BJ) structures, with a shared spin–orbit shift and, unless the value is vertical, zero-point energy. A member may never have been made. Each ion has the lowest form that any start reached. Other isomers weren't searched for, and may lie lower. Thresholds of attachment aren't checked against measurements."], "members": [{"member": "e⁻ + AlH3(thf) → AlH3⁻ + THF", "ωB97M-V": 0.8, "PBE0-D3(BJ)": 0.55, "r²SCAN-D4": 0.53, "B2GP-PLYP-D3(BJ)": 0.79, "CCSD(T)": 0.72}, {"member": "e⁻ + GaH3(thf) → GaH3⁻ + THF", "ωB97M-V": 0.46, "PBE0-D3(BJ)": 0.32, "r²SCAN-D4": 0.29, "B2GP-PLYP-D3(BJ)": 0.54, "CCSD(T)": 0.47}], "agreement": {"margin": 0.05, "all methods": {"on_each_member's_sign": {"agree": 2, "disagree": 0}, "on_each_pair's_order": {"agree": 1, "disagree": 0}}, "PBE0-D3(BJ) against ωB97M-V": {"on_each_member's_sign": {"agree": 2, "disagree": 0}, "on_each_pair's_order": {"agree": 1, "disagree": 0}, "mean_difference": -0.195, "mean_absolute_difference_as_percent_of_the_mean_size": 31.0, "mean_absolute_difference_in_changes_between_members_as_percent_of_their_mean_size": 32.4}, "r²SCAN-D4 against ωB97M-V": {"on_each_member's_sign": {"agree": 2, "disagree": 0}, "on_each_pair's_order": {"agree": 1, "disagree": 0}, "mean_difference": -0.22, "mean_absolute_difference_as_percent_of_the_mean_size": 34.9, "mean_absolute_difference_in_changes_between_members_as_percent_of_their_mean_size": 29.4}, "B2GP-PLYP-D3(BJ) against ωB97M-V": {"on_each_member's_sign": {"agree": 2, "disagree": 0}, "on_each_pair's_order": {"agree": 1, "disagree": 0}, "mean_difference": 0.035, "mean_absolute_difference_as_percent_of_the_mean_size": 7.1, "mean_absolute_difference_in_changes_between_members_as_percent_of_their_mean_size": 26.5}, "CCSD(T) against ωB97M-V": {"on_each_member's_sign": {"agree": 2, "disagree": 0}, "on_each_pair's_order": {"agree": 1, "disagree": 0}, "mean_difference": -0.035, "mean_absolute_difference_as_percent_of_the_mean_size": 7.1, "mean_absolute_difference_in_changes_between_members_as_percent_of_their_mean_size": 26.5}}}]}